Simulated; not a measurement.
{"formula": "TaW", "space_group": "P2_1/m", "property": "phonon-limited electrical resistivity", "method": {"name": "Harmonic phonons and their coupling to the electrons by linear response in r²SCAN, without spin–orbit coupling, and then the Boltzmann equation, whose result our own script scales to the converged plasma energy", "program": "dft", "known_error": "In our tests it gave 0.35 to 1.6 times the measured resistivities of 37 compounds, and typically 0.85 times."}, "notes": ["Its metals are perfectly ordered here, and a real alloy of them may not be. The resistivity is the ordered model's. Scattering by disorder is left out, and can far outweigh the phonons', so the disordered alloy's may be many times higher.", "The mesh of phonons stands for a supercell 11 Å wide. The electrons' smearing of 0.4 eV, with which the phonons were calculated, can hide a weak charge-density wave. For the sums over the Fermi surface, the phonons and their coupling were interpolated onto a much denser mesh.", "The resistivity that is given without an axis is the inverse of the conductivity's mean over directions, the mean free path is a mean too, and the plasma energy a root mean square.", "The wire is a square one along the best of three directions at right angles, whose walls scatter every electron diffusely. Wires in other directions may differ: in our two tests on cubic metals, they gave up to 7% more in NiAl, and about twice as much in ReO₃.", "The mean free path isn't scaled to the converged plasma energy, and its convergence with the mesh for the Fermi surface wasn't checked. With an eighth of the points on the mesh for the Fermi surface, the resistivity comes out within 1%, and the wire's differs by under 1%. The full mesh's density of states is within 3% of the converged one. The phonons' own mesh wasn't refined. At q = (0, 0, 0.5), q = (0, 0.5, 0.5), q = (0.5, 0, 0) and q = (0.5, 0.5, 0) in the reciprocal axes of the cell that is given, where a distortion would double the primitive cell, the phonons are merely interpolated, so an instability there could be missed.", "Spin–orbit coupling is left out, which may matter with Ta and W.", "In our tests on 20 superconductors, λ in r²SCAN was typically 1.5 times the value inferred from experiment."], "structure": {"cell": {"a": 2.82, "b": 4.554, "c": 5.325, "beta": 100.76}, "sites": [["Ta", "2e", 0.1326, 0.25, 0.373], ["W", "2e", 0.6193, 0.25, 0.8777]], "relaxed_in": "r²SCAN", "starting_structure": "a calculated one from the Alexandria database"}, "values": {"resistivity_300K_microohm_cm": 8.4, "principal_resistivity_300K_microohm_cm": [7.6, 8.8, 9.0], "directions_of_principal_resistivity": ["at 13° to c", "at 24° to a", "along b"], "resistivity_rise_300K_percent_per_K": 0.36, "resistivity_77K_microohm_cm": 1.3, "resistivity_of_8nm_wire_along_best_of_three_axes_300K_microohm_cm": 15, "current_weighted_mean_free_path_300K_nm": 9.5, "drude_lifetime_300K_fs": 11, "electronic_thermal_conductivity_by_wiedemann_franz_300K_W_per_m_K": 87, "plasma_energy_eV": 7.4, "principal_plasma_energy_eV": [7.1, 7.2, 7.8], "directions_of_principal_plasma_energy": ["along b", "at 22° to a", "at 11° to c"], "root_mean_square_fermi_speed_1e6_m_per_s": 0.68, "states_of_both_spins_at_fermi_level_per_eV_per_atom": 0.76, "electron_phonon_coupling_lambda": 0.43, "transport_electron_phonon_coupling": 0.41, "phonon_energy_below_which_half_of_the_transport_coupling_lies_meV": 18, "phonon_energy_below_which_half_of_the_resistivity_at_77K_lies_meV": 18}, "ground_state": {"method": "r²SCAN", "program": "dft", "energy_above_hull_meV_per_atom": 40, "magnetic_order": "none"}, "notes_on_the_results": {"notes": ["In μΩ cm, the resistivity is 1207 times the transport coupling, λ_tr, over the square of the plasma energy in eV, times 0.96 for how fully 300 K excites the phonons, and times 0.97 for the rest: the current favours the states that scatter least, and the bands change within kT of the Fermi level. The rise with temperature and the value at 77 K are by Ziman's formula, which at 77 K lay 10 to 80% above the full Boltzmann equation in our tests.", "The remaining notes are on the crystal's structure and ground state.", "The crystal lies 40 meV per atom above another structure of this formula, one from OQMD in space group Imma."]}, "run_times": {"this_property": ["r²SCAN single point (4 atoms, 128 k-points): 5 s on 4 vCPUs (Intel Xeon).", "r²SCAN relaxation (4 atoms, 520 k-points, 6 steps): 21 s on 4 vCPUs (Intel Xeon).", "r²SCAN relaxation (4 atoms, 3,240 k-points, 8 steps): 30 s on 16 vCPUs (Intel Xeon).", "r²SCAN DFPT electron–phonon coupling with its ground state, Boltzmann resistivity and Eliashberg equations (4 atoms, 432 k-points, 16-point q-mesh, 8,192-point fine k- and q-mesh): 28 min on 60 vCPUs (Intel Xeon).", "Together these used 28 vCPU-hours."]}}